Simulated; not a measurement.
{"formula": "FeH10C8O12", "space_group": "P-1", "property": "effective masses", "method": {"name": "r²SCAN+U+rVV10 without spin–orbit coupling or phonons, as the bare bands' conductivity masses, averaged over each edge's carriers at 300 K", "program": "The DFT code and BoltzTraP2 26.3.1"}, "notes": ["A carrier's mass is the harmonic mean over directions.", "The distance to the next band is the least at one k-point, among the states within 0.1 eV of the edge.", "A density-of-states mass is that of one band with both spins which would hold as many carriers.", "The moments are held in their order, which a real crystal may have lost at 300 K. Another order, even of nearly the same energy, can halve or double a heavy mass.", "Values are capped at 50 mₑ. A heavier mass is only rough, and the interpolation's noise can make it far too light.", "These masses can depend strongly on the U, and with the same U two codes differed by a quarter in one of our tests. Real carriers in such a crystal may hop as small polarons, which are left out.", "Coordinates of k are in the reciprocal axes of the conventional cell.", "The remaining notes are on the crystal's structure and ground state.", "In our tests on oxides, the gap in r²SCAN with a U missed measured ones by 0.5 eV on average, and was about as often too wide as too narrow.", "r²SCAN+U+rVV10 can choose the wrong magnetic order, or give one to a crystal that really has none."], "caution": "Some of these results are doubtful; see the notes after them.", "values": {"electron_mass_mₑ": 3.3, "electron_masses_by_direction_mₑ": {"along a": 1.1, "at 2° from the normal to the ac plane": 25, "at 14° from c": "over 50"}, "electron_mass_within_layers_mₑ": 3.3, "electron_density_of_states_mass_mₑ": 5.8, "effective_density_of_conduction_states_at_300_K_per_cm3": 3.5e+20, "conduction_bottom_at": "zone-boundary point k = (0.5, 0, 0.5)", "distance_to_the_next_conduction_band_of_its_spin_eV": 0.34, "distance_to_the_conduction_bottom_of_the_other_spin_eV": 0.01, "hole_mass_mₑ": 22, "hole_masses_by_direction_mₑ": {"at 11° from [10−1]": 8.5, "at 22° from [110]": "over 50", "at 21° from [1−11]": "over 50"}, "hole_mass_within_layers_mₑ": 16, "hole_density_of_states_mass_mₑ": 13, "effective_density_of_valence_states_at_300_K_per_cm3": 1.1e+21, "valence_top_at": "near k = (0.07, 0.33, −0.07)", "distance_to_the_next_valence_band_of_its_spin_eV": 0.79, "distance_to_the_valence_top_of_the_other_spin_eV": 0.78}, "structure": {"cell": {"a": 5.064, "b": 7.255, "c": 8.744, "alpha": 65.12, "beta": 76.65, "gamma": 75.45}, "sites": [["Fe", "1a", 0, 0, 0], ["H", "1b", 0, 0, 0.5], ["H", "1g", 0, 0.5, 0.5], ["H", "2i", 0.0998, 0.3822, 0.8551], ["H", "2i", 0.1837, 0.2981, 0.0358], ["H", "2i", 0.2339, 0.8301, 0.2807], ["H", "2i", 0.4635, 0.7833, 0.1375], ["C", "2i", 0.3287, 0.3173, 0.281], ["C", "2i", 0.365, 0.7973, 0.5667], ["C", "2i", 0.3693, 0.3327, 0.436], ["C", "2i", 0.3975, 0.818, 0.7201], ["O", "2i", 0.1408, 0.3794, 0.1929], ["O", "2i", 0.1829, 0.8749, 0.4664], ["O", "2i", 0.2024, 0.2607, 0.9362], ["O", "2i", 0.2269, 0.4152, 0.5374], ["O", "2i", 0.2648, 0.9172, 0.8067], ["O", "2i", 0.2624, 0.8084, 0.1744]], "relaxed_in": "r²SCAN+U+rVV10 (U = 2.5 eV on Fe)", "starting_structure": "a measured one from the Crystallography Open Database"}, "ground_state": {"method": "r²SCAN+U+rVV10", "program": "dft", "energy_above_hull_meV_per_atom": 195, "magnetic_order": "ferromagnetic", "kind_of_order_is_decided_in_this_method": false}, "notes_on_the_results": {"notes": ["Electrons, whose edge lies at the zone-boundary point k = (0.5, 0, 0.5): 1.15 mₑ along a, 25.4 at 2° from the normal to the ac plane and 69 at 14° from c, with a harmonic mean of 3.26. Within the layers the mass runs from 1.71 mₑ at 31° from the normal to the bc plane to 65 at 16° from c, with a harmonic mean of 3.33, or 3.30 with the heavier counted as 50. Their density-of-states mass, that of one band with both spins which would hold as many carriers as all their valleys do, is 5.83 mₑ. At the edge's own wavevector, the next band of its spin lies 0.43 eV higher. Among the states within 0.1 eV of the edge, that vertical distance falls to about 0.34 eV. The other spin's edge lies about 0.01 eV higher.", "Holes, whose edge lies at a point near k = (0.07, 0.33, −0.07): 8.53 mₑ at 11° from [10−1], 81 at 22° from [110] and 110 at 21° from [1−11], with a harmonic mean of 21.6. Within the layers the mass runs from 8.73 mₑ at 13° from [1−1−1] to 110 at 20° from [1−11], with a harmonic mean of 16.1, or 14.9 with the heavier counted as 50. Their density-of-states mass, that of one band with both spins which would hold as many carriers as all their valleys do, is 12.7 mₑ. At the edge's own wavevector, the next band of its spin lies 0.99 eV lower. Among the states within 0.1 eV of the edge, that vertical distance falls to about 0.79 eV. The other spin's edge lies about 0.78 eV lower.", "The remaining notes are on the crystal's structure and ground state.", "Its volume ends 5% smaller than in the measured structure from which it began. The calculation leaves out thermal and zero-point expansion.", "The magnetic order is undecided, since the lowest states are too close to rank with confidence."], "on_the_method": {"known_error": "We have no test on magnets or on bands as narrow as its electrons' and holes', whose masses depend strongly on the functional and the U, and whose real carriers often hop as small polarons."}}, "run_times": {"this_property": ["r²SCAN+U+rVV10 single point with band energies, 6 runs (31 atoms, 160 k-points, spin-polarised): from 21 s (bands at 32 k-points) to 61 s (bands at 320 k-points) on 16 vCPUs (AMD EPYC), summing to 4.0 min.", "BoltzTraP2, band interpolation and Boltzmann transport (31 atoms, 5 bands, 400 irreducible k-points): 5 s on 4 vCPUs (AMD EPYC).", "Together these used 65 vCPU-minutes."]}}